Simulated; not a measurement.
{"series": "H adatoms on faces of Al", "what_changes": "the face", "about": "These values are gathered from the members' own records, and the series may have further members that aren't given here. A pair of members is compared in the methods that have both. The methods disagree on it if two put it in opposite orders, each by more than any stated margin, and it's otherwise too close to tell if one is within that margin. Signs are counted likewise. A percentage is null where the mean size is within the margin. Agreement between methods doesn't show that they're right.", "quantities": [{"quantity": "barrier for hopping, in the easiest direction, in eV", "methods_and_checks": ["Plane-wave PAW in the DFT code. Sites and paths were searched on a learned potential that was corrected to each member's first method, and were converged in every semilocal one, while any hybrid's values are single points. A barrier for hopping is the highest saddle on the lowest route that was found from the adatom's lowest site to a copy of it, less that site's energy. On flat faces, mostly of metals, r²SCAN+rVV10's barriers have a median error of 26% against 87 measurements, which misses our mark of 20%."], "members": [{"member": "Al(100)", "r²SCAN+rVV10": 0.264, "PBEsol": 0.209, "RPBE": 0.202}, {"member": "Al(110)", "r²SCAN+rVV10": 0.292, "PBEsol": 0.212, "RPBE": 0.312}, {"member": "Al(111)", "r²SCAN+rVV10": 0.147, "PBEsol": 0.16, "RPBE": 0.143}], "agreement": {"margin": 0.02, "all methods": {"on_each_member's_sign": {"agree": 3, "disagree": 0}, "on_each_pair's_order": {"agree": 2, "disagree": 0, "too_close_to_tell": 1}}, "PBEsol against r²SCAN+rVV10": {"on_each_member's_sign": {"agree": 3, "disagree": 0}, "on_each_pair's_order": {"agree": 2, "disagree": 0, "too_close_to_tell": 1}, "mean_difference": -0.0407, "mean_absolute_difference_as_percent_of_the_mean_size": 21.1, "mean_absolute_difference_in_changes_between_members_as_percent_of_their_mean_size": 64.1}, "RPBE against r²SCAN+rVV10": {"on_each_member's_sign": {"agree": 3, "disagree": 0}, "on_each_pair's_order": {"agree": 3, "disagree": 0}, "mean_difference": -0.0153, "mean_absolute_difference_as_percent_of_the_mean_size": 12.2, "mean_absolute_difference_in_changes_between_members_as_percent_of_their_mean_size": 56.6}}}, {"quantity": "adsorption energy, in eV", "methods_and_checks": ["Plane-wave PAW in the DFT code. Sites and paths were searched on a learned potential that was corrected to each member's first method, and were converged in every semilocal one, while any hybrid's values are single points. An adsorption energy is from the clean slab and the free atom, and is negative where the atom binds. Against 26 measured adsorption energies of metal atoms, nearly all on metals, r²SCAN+rVV10's median error is 26% (0.53 eV; always guessing the measured median gives 15%), and it binds too strongly in 21. That misses our mark of 10%."], "members": [{"member": "Al(100)", "r²SCAN+rVV10": -2.295, "PBEsol": -2.334, "RPBE": -2.143}, {"member": "Al(110)", "r²SCAN+rVV10": -2.465, "PBEsol": -2.403, "RPBE": -2.316}, {"member": "Al(111)", "r²SCAN+rVV10": -2.144, "PBEsol": -2.212, "RPBE": -2.018}], "agreement": {"margin": 0.02, "all methods": {"on_each_member's_sign": {"agree": 3, "disagree": 0}, "on_each_pair's_order": {"agree": 3, "disagree": 0}}, "PBEsol against r²SCAN+rVV10": {"on_each_member's_sign": {"agree": 3, "disagree": 0}, "on_each_pair's_order": {"agree": 3, "disagree": 0}, "mean_difference": -0.015, "mean_absolute_difference_as_percent_of_the_mean_size": 2.4, "mean_absolute_difference_in_changes_between_members_as_percent_of_their_mean_size": 40.5}, "RPBE against r²SCAN+rVV10": {"on_each_member's_sign": {"agree": 3, "disagree": 0}, "on_each_pair's_order": {"agree": 3, "disagree": 0}, "mean_difference": 0.142, "mean_absolute_difference_as_percent_of_the_mean_size": 6.2, "mean_absolute_difference_in_changes_between_members_as_percent_of_their_mean_size": 8.1}}}]}